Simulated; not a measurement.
{"formula": "HfSn2", "space_group": "Fddd", "property": "orbital make-up of the electronic states", "method": {"name": "r²SCAN, with Löwdin's projections of the states", "program": "our DFT code", "known_error": "In our tests on 61 crystals, our DFT code and VASP agreed within 0.05 eV on a centre and 1 point on a share nine times in ten, but another choice of orbitals often changes a share by 10 to 60% of itself, and typically moves a centre by 0.1 eV, or by 0.3 for an early metal's d and 0.7 for a metal's p."}, "notes": ["Our DFT code projects the states on free atoms' orbitals, made orthogonal by Löwdin's method, and our own script averages over energy, so counts and shares are approximate.", "A shell's centre is the mean energy of the middle 80% of its filled states, over all its element's atoms, and its marks are the means around their 10% and 90% points. Its count includes its share of the bonds, so a formally empty shell has one too.", "Energies are from the Fermi level, and states are counted down to −17 eV. A shell may have gaps between its marks, so its centre is a mean and needn't be a level. Weight in a distant band can pull a mark far out, and the centre too.", "Densities of states are of both spins, and are converged to about 5%, except beside narrow peaks and in dips. Those at the Fermi level are averaged over about 0.1 eV, so beside a steep edge they take in its tail.", "The rest of the states lies in shells that aren't named, such as most elements' outer s, or in no orbital, as between the atoms. Most metals' empty p shells aren't projected on, so their neighbours' counts and shares take in part of that weight.", "These states are calculated without spin–orbit coupling, which would split Hf 5d and Sn 5p."], "values": {"filled_shells": {"Hf 5d": {"electrons_per_atom": 3.3, "centre_eV": -2.12, "lower_mark_eV": -6.6, "upper_mark_eV": -0.4}, "Sn 5s": {"electrons_per_atom": 1.4, "centre_eV": -7.5, "lower_mark_eV": -10.5, "upper_mark_eV": -3.0}, "Sn 5p": {"electrons_per_atom": 2.6, "centre_eV": -3.42, "lower_mark_eV": -8.3, "upper_mark_eV": -1.0}}, "states_at_the_fermi_level_per_eV_per_atom": 0.35, "mean_states_per_eV_per_atom_in_ranges_from_the_fermi_level": {"−1.5 to 0 eV": 0.6, "−0.3 to 0 eV": 0.39, "0 to 0.3 eV": 0.31, "0 to 1.5 eV": 0.42}, "shares_at_the_fermi_level_percent": {"Hf 5d": 59, "Sn 5p": 31, "Sn 5s": 6, "the rest": 4}, "states_at_the_fermi_level_per_eV_per_atom_of_its_element": {"Hf 5d": 0.61, "Sn 5s": 0.031, "Sn 5p": 0.16}}, "structure": {"origin_choice": 2, "cell": {"a": 5.669, "b": 9.582, "c": 9.874}, "sites": [["Hf", "8a", 0.125, 0.125, 0.125], ["Sn", "16f", 0.125, 0.4554, 0.125]], "relaxed_in": "r²SCAN", "starting_structure": "a calculated one from the Alexandria database"}, "ground_state": {"method": "r²SCAN", "program": "our DFT code", "energy_above_hull_meV_per_atom": 5, "magnetic_order": "none"}, "notes_on_the_results": {"notes": ["Within 1.5 eV of the Fermi level the density of states, per eV and atom and averaged over about 0.1 eV, is highest (0.88) at −1.40 eV. Within 1.5 eV of the Fermi level it is lowest (0.30) at +0.20 eV.", "The remaining notes are on the crystal's structure and ground state.", "The crystal lies 5 meV per atom above another structure of this formula, one from the Materials Project in space group P6_222."]}, "run_times": {"this_property": ["Our DFT code, r²SCAN single point with density of states (6 atoms, 8×8×8 k-mesh, 15×15×15 k-mesh for the density of states): 25 s on 16 vCPUs (AMD EPYC)."]}}